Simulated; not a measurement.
{"formula": "ZnMnGeO4", "space_group": "Pnma", "property": "magnetic ground state among collinear orders", "method": {"name": "r²SCAN+U (U = 1.7 eV on Mn)", "program": "dft", "known_error": "On oxides and halides with a U in our tests, it told rightly whether a magnet has a net moment or is an antiferromagnet in 158 of 184, missed measured ordered moments by 0.3 μB on average, and gave an order to 10 of 11 that really have none. Its competing phases and elements may have used one too. Put on one zero, their energies agreed within 0.13 meV per atom in nine of ten, but about one magnetic run in fifty ended in another state."}, "notes": ["The moments are spins alone, and a site's is that within a sphere whose radius is about 0.4 of its atom's shortest bond.", "In our tests on oxides of divalent Mn or Ni, the gap in r²SCAN with a U was mostly too narrow, by up to 1.8 eV."], "caution": "Some of these results are doubtful; see the notes after them.", "values": {"magnetic_order": "antiferromagnetic", "kind_of_order_is_decided_in_this_method": true, "net_moment_μB_per_formula_unit": 0.0, "site_moments_μB": {"Mn": [4.24, -4.24]}, "list_of_orders": [{"order": "the ground state's order (spins opposed in all of the Mn–Mn pairs at 4.01 Å and all at 5.69 Å)", "energy_meV_per_magnetic_atom": -14.7}, {"order": "spins opposed in all of the Mn–Mn pairs at 4.01 Å and none at 5.69 Å", "energy_meV_per_magnetic_atom": -12.4}, {"order": "spins opposed in half of the Mn–Mn pairs at 4.01 Å, half at 5.69 Å and none at 5.85 Å", "energy_meV_per_magnetic_atom": -8.4}, {"order": "spins opposed in half of the Mn–Mn pairs at 4.01 Å, half at 5.69 Å and half at 5.85 Å", "energy_meV_per_magnetic_atom": -8.3}, {"order": "parallel spins", "energy_meV_per_magnetic_atom": 0}]}, "structure": {"cell": {"a": 10.696, "b": 6.187, "c": 4.971}, "sites": [["Zn", "4a", 0, 0, 0], ["Mn", "4c", 0.2231, 0.25, 0.489], ["Ge", "4c", 0.4094, 0.25, 0.9307], ["O", "4c", 0.0577, 0.25, 0.7363], ["O", "4c", 0.4115, 0.25, 0.2805], ["O", "8d", 0.1596, 0.5255, 0.2686]], "relaxed_in": "r²SCAN+U (U = 1.7 eV on Mn)", "starting_structure": "a calculated one from the Materials Project"}, "ground_state": {"method": "r²SCAN+U", "program": "dft", "energy_above_hull_meV_per_atom": 23}, "notes_on_the_results": {"notes": ["By their coarse meshes of k-points, the list's energies can be several meV off.", "Spins are opposed in all of the Mn–Mn pairs at 4.01 Å and in none at 4.97 Å. The spins form alternating (010) layers, 3.1 Å apart.", "This is the lowest state found from 14 collinear starts. The list's distances and energies, per Mn, are from rougher runs with fewer k-points, on the structure relaxed from parallel spins. With the full k-points, and relaxed only where that promised a gain, this state lies 14.7 meV per Mn below parallel spins. Relaxing this order promised next to no gain, so its structure is the one to which the parallel start relaxed. The list leaves out further states, from −8.2 up."]}}